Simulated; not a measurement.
{"formula": "Co5Al3", "space_group": "Cmmm", "property": "relaxed structure and formation energy", "method": {"name": "r²SCAN", "program": "dft", "known_error": "On magnetic metals in our tests, it missed measured formation enthalpies by 0.08 eV per atom and volumes by 2% on average. Its competing phases and elements may have used one too. Put on one zero, their energies agreed within 0.13 meV per atom in nine of ten, but about one magnetic run in fifty ended in another state."}, "notes": ["A learned potential took the relaxation's first steps, and DFT finished it. No distortion of lower symmetry was looked for, except any that an order of spins or orbitals brings, so the crystal may be unstable against one.", "The hull is built from a list of measured and predicted phases of these elements, in the same method. Most of those were relaxed by a learned potential and then loosely by DFT, which in a few left the potential's cell as it was.", "In our tests the cohesive energies of 22 transition metals missed by 0.4 eV per atom on average, and a compound carries its elements' errors in proportion.", "The states at the Fermi level are averaged over about 0.1 eV.", "A label such as Co1 counts that element's sites, in the structure's order.", "The formation energy is relative to ferromagnetic fcc Co (lower in r²SCAN than its usual form) and fcc Al.", "Our list of phases has no other structure of this formula, so none was compared.", "r²SCAN puts the magnetic metals Cr, Fe and Co too low in energy beside many of their compounds, so one that has been made can seem unstable, most of all where that element is among its competing phases. In our tests, the formation energies of CoSb, Co₂P, Zr₂Co, HfCo₂, FeGe, FeSi and Cr₃Si lay about 0.1 to 0.2 eV per atom above measured ones, but those of Pt's alloys with Cr or Fe (CrPt₃, FePt, FePt₃ and Fe₃Pt) lay about as far below.", "r²SCAN can give a metal moments that are too large, or that the real one lacks, and can choose the wrong order."], "values": {"formation_energy_eV_per_atom": -0.377, "energy_above_hull_meV_per_atom": 26, "cohesive_energy_eV_per_atom": 4.68, "band_gap_eV": 0.0, "states_at_fermi_level_per_eV_per_atom": 0.21, "unenhanced_sommerfeld_coefficient_mJ_per_K2_per_mol_of_atoms": 0.49, "density_g_per_cm3": 6.83, "volume_Å3_per_atom": 11.42, "magnetic_order": "ferromagnetic", "kind_of_order_is_decided_in_this_method": true, "net_moment_μB_per_formula_unit": 5.97, "dimensions_of_bonding": 3, "is_polar": false, "nearest_neighbours_Å": {"Co–Co": 2.43, "Co–Al": 2.44}, "neighbours": {"Co1": "8 Co (4 at 2.43 and 4 at 2.46 Å) and 6 Al (2 at 2.84 and 4 at 2.85 Å)", "Co2": "8 Co (2 at 2.46 and 6 at 2.84 Å) and 6 Al at 2.46 Å", "Co3": "7 Co (2 at 2.43, 1 at 2.74 and 4 at 2.84 Å) and 6 Al (2 at 2.44, 2 at 2.47 and 2 at 2.49 Å)", "Al1": "10 Co (4 at 2.46, 4 at 2.49 and 2 at 2.84 Å) and 4 Al at 2.83 Å", "Al2": "10 Co (8 at 2.44 to 2.47 and 2 at 2.85 Å) and 4 Al (2 at 2.83 and 2 at 2.84 Å)"}, "lowest_mixture_of_other_formulas": [{"formula": "CoAl", "space_group": "Pm-3m", "share_of_atoms": 0.75, "formation_energy_eV_per_atom": -0.537, "structure_is_from": "the Materials Project"}, {"formula": "Co", "share_of_atoms": 0.25}], "energy_above_that_mixture_meV_per_atom": 26}, "structure": {"cell": {"a": 5.672, "b": 8.022, "c": 4.015}, "sites": [["Co", "2a", 0, 0, 0], ["Co", "4e", 0.25, 0.25, 0], ["Co", "4h", 0.2416, 0, 0.5], ["Al", "2b", 0.5, 0, 0], ["Al", "4j", 0, 0.2516, 0.5]], "relaxed_in": "r²SCAN", "before_relaxation": {"source": "a calculated one from the Alexandria database", "space_group": "Cmmm", "cell": {"a": 5.709, "b": 8.031, "c": 4.014}, "sites": [["Co", "2a", 0, 0, 0], ["Co", "4e", 0.25, 0.25, 0], ["Co", "4h", 0.2489, 0, 0.5], ["Al", "2b", 0.5, 0, 0], ["Al", "4j", 0, 0.2461, 0.5]]}}, "notes_on_the_results": {"notes": ["The relaxed crystal is itself among the listed phases, one built by analogy with a form of Ni₅Al₃."]}, "run_times": {"relaxation_and_ground_state": ["The learned potential PET-OMat, first guess at the structure, which DFT may not use (8 atoms): 9 s on 4 vCPUs (AMD EPYC).", "r²SCAN single point, 5 runs (8 atoms): from 7 s (90 k-points, spin-polarised) to 23 s (864 k-points, spin-polarised) on 4 vCPUs, summing to 66 s.", "r²SCAN single point, 7 runs (16 atoms, spin-polarised): from 10 s to 27 s (both of those: 256 k-points, light settings) on 16 vCPUs (AMD EPYC), summing to 2.1 min.", "r²SCAN relaxation, 2 runs (8 atoms, spin-polarised): 21 s (420 k-points, 5 steps) and 26 s (864 k-points, 4 steps) on 4 vCPUs (Intel Xeon 6975P-C).", "r²SCAN relaxation, 2 runs (16 atoms, spin-polarised): 21 s (240 k-points, 6 steps) and 25 s (210 k-points, 7 steps) on 16 vCPUs (AMD EPYC).", "r²SCAN single point, 3 runs (8 atoms, 490 k-points, spin-polarised, light settings): 3.4 to 4.9 min each on 4 vCPUs (AMD EPYC), summing to 12 min.", "r²SCAN single point, 6 runs (spin-polarised, light settings): from 1.8 min to 3.9 min (both of those: 16 atoms, 256 k-points) on 16 vCPUs (AMD EPYC), summing to 16 min.", "r²SCAN single point with band energies, 2 runs (8 atoms, 864 k-points, spin-polarised): 23 s (bands at 347 k-points) and 28 s (bands at 9 k-points) on 4 vCPUs.", "Together these used 5.9 vCPU-hours."]}}